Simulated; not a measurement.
{"formula": "Sc2VAl3", "space_group": "R-3m", "property": "magnetic ordering temperature, exchange couplings and magnons", "method": {"name": "r²SCAN linear response, with a classical Monte Carlo", "program": "The DFT code and UppASD 6.0.2"}, "notes": ["The spins are turned slightly, with all the electrons free to relax, and the energy is mapped on E = −Σ J e·e over pairs of unit vectors, so a positive J favours parallel spins.", "The model leaves out anisotropy, which can hold a collinear order against a small gain.", "The Curie–Weiss temperature is much rougher than an ordering temperature, and can have the wrong sign where couplings compete.", "A coupling's neighbours are the number of such pairs that an atom of its first site has, on average.", "The remaining notes are on the crystal's structure and ground state.", "r²SCAN can give a metal moments that are too large, or that the real one lacks, and can choose the wrong order."], "caution": "Some of these results are doubtful; see the notes after them.", "values": {"neel_temperature_K": null, "mean_field_temperature_K": null, "curie_weiss_temperature_K": -675, "model_keeps_the_order": false, "magnon_bandwidth_meV": null, "mean_spins_with_what_they_induce_μB": {"V": 3.34}, "chief_couplings": [{"pair": "V–V", "distance_Å": 5.34, "neighbours": 6, "spins": "opposed", "J_meV": -43.6}, {"pair": "V–V", "distance_Å": 5.39, "neighbours": 6, "spins": "parallel", "J_meV": 10.4}, {"pair": "V–V", "distance_Å": 9.22, "neighbours": 6, "spins": "parallel", "J_meV": -2.4}, {"pair": "V–V", "distance_Å": 9.3, "neighbours": 12, "spins": "opposed", "J_meV": 3.8}, {"pair": "V–V", "distance_Å": 9.33, "neighbours": 6, "spins": "parallel", "J_meV": 2.0}, {"pair": "V–V", "distance_Å": 10.77, "neighbours": 6, "spins": "parallel", "J_meV": -4.1}]}, "structure": {"cell": {"a": 5.385, "c": 13.026}, "sites": [["Sc", "6c", 0, 0, 0.3725], ["V", "3a", 0, 0, 0], ["Al", "9d", 0.5, 0, 0.5]], "relaxed_in": "r²SCAN", "starting_structure": "a calculated one from the Alexandria database"}, "ground_state": {"method": "r²SCAN", "program": "dft", "energy_above_hull_meV_per_atom": 0, "magnetic_order": "antiferromagnetic"}, "notes_on_the_results": {"notes": ["In this calculation it is a metal.", "All of one atom's couplings add up to: V +248 meV. In such a sum each counts as positive where it favours this order. The model fades them out between 12 and 24 Å, and each sum is of the faded ones, though the chief couplings are given whole. In the model, parallel spins lie 211 meV per spin above this order, with the structure held.", "Cooled in UppASD, the model ends in a spiral or canted state, 3.3 meV per spin below this order. That gain is 2.6% of the cooled state's energy. In that state the V–V pairs at 5.34 Å that are opposed in this order have a mean cosine of −0.93, and the V–V pairs at 9.30 Å that are opposed in this order have a mean cosine of −0.53.", "In a classical Monte Carlo (UppASD) the cooled state orders at 493 K, against 983 K in mean field. Since that state isn't the collinear order that was calculated, neither of its temperatures is given as a value. Couplings from small turns may not hold so far from the calculated order, so they suggest only that turning some spins would lower it.", "The response is on a k-mesh of 500 points, with a smearing of 0.1 eV.", "A metal's distant couplings converge slowly. In our test on 142 metals of up to 16 atoms, by the force theorem, a k-mesh 1.5 times as fine, with the couplings faded out by 36 Å, changed the mean-field temperature by a median 1%. It changed those stiffnesses and magnon speeds that we would give as values by a median 3%, and one in ten by over 14%, and it reversed the order's stability against small turns in 9 of the metals."]}, "run_times": {"this_property": ["r²SCAN single point (12 atoms, 64 k-points, spin-polarised, light settings): 11 s on 4 vCPUs (AMD EPYC).", "r²SCAN single point with exchange couplings (12 atoms, 500 k-points, spin-polarised): 12 min on 8 vCPUs (Intel Xeon).", "UppASD, classical Heisenberg Monte Carlo temperature scan with the model's ground state (2 spins and 542 couplings per cell, supercells of some thousands of spins): 12 min on 2 vCPUs (AMD EPYC).", "Together these used 2.0 vCPU-hours."]}}